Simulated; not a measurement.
{"formula": "TiSn2O6", "space_group": "P4_2/mnm", "property": "surface energy and band edges", "of": {"face": "(1 0 1)", "terminations": ["O, with Ti at 0.13 Å beneath it as cut", "O, with SnO at 0.19 Å beneath it as cut"]}, "method": {"name": "r²SCAN on a slab, with HSE06 for the band edges that are marked so", "program": "dft", "known_error": "In our tests on ten faces, ionisation energies were on average 0.4 eV off in HSE06 and 0.8 in r²SCAN, and up to 1.1 and 1.7 too low (MgO), and seven faces' affinities 0.3 and 0.4 eV off on average, and up to 0.9 and 1.2; the surface energy is untested."}, "notes": ["The slab's two sides differ, so its energy and stress are their means, and any pair of numbers is in the order of the terminations.", "The slab is bare and stoichiometric. A learned potential (PET-OMat) chose its cut and starting positions, from which r²SCAN relaxed it, with its middle held. A reconstruction may have been missed.", "The values leave out spin–orbit coupling.", "The remaining notes are on the crystal's structure and ground state.", "The gap in r²SCAN is typically 20 to 30% too narrow, by our tests."], "values": {"mean_surface_energy_J_per_m2": 1.53, "ionisation_energy_eV": [7.79, 7.33], "electron_affinity_eV": [5.56, 5.11], "ionisation_energy_hse06_eV": [8.61, 8.15], "electron_affinity_hse06_eV": [5.07, 4.62], "mean_tensile_surface_stress_averaged_over_directions_N_per_m": -0.9, "outer_atoms_move_out_from_slab_middle_A": [{"O": 0.14}, {"O": 0.09}]}, "structure": {"cell": {"a": 4.704, "c": 9.383}, "sites": [["Ti", "2a", 0, 0, 0], ["Sn", "4e", 0, 0, 0.3338], ["O", "4f", 0.2971, 0.2971, 0], ["O", "8j", 0.3089, 0.3089, 0.3395]], "relaxed_in": "r²SCAN", "starting_structure": "a calculated one from the Open Quantum Materials Database", "slab": {"atoms": 90, "thickness_A": 21.0, "surface_cell": {"a": 4.7, "b": 10.5, "gamma": 90.0}}}, "ground_state": {"method": "r²SCAN", "program": "dft", "energy_above_hull_meV_per_atom": 33, "magnetic_order": "none"}, "notes_on_the_results": {"notes": ["The cut breaks 8.1 Sn–O (2.06 Å) and 8.1 Ti–O (1.97 to 1.98 Å) bonds per nm², for the two new faces together.", "Another cut of this face gives 1.61 J/m²."]}, "run_times": {"this_property": ["The learned potential PET-OMat, first guess at the structure, which DFT may not use (18 atoms): 9 s on 4 vCPUs (AMD EPYC).", "The learned potential PET-OMat, screening and relaxations of candidate slabs, 3 runs (at most 128 atoms): from 2.0 min (1 face) to 6.6 min (13 faces) on 16 vCPUs, summing to 12 min.", "r²SCAN relaxation in a fixed cell, 2 runs (cell with vacuum): 21 s (54 atoms, 8 k-points, 6 steps) and 43 s (72 atoms, 6 k-points, 8 steps) on 16 vCPUs.", "r²SCAN relaxation in a fixed cell (54 atoms, 8 k-points, cell with vacuum, 5 steps): 5 s on one H100 GPU.", "r²SCAN relaxation in a fixed cell (54 atoms, 8 k-points, cell with vacuum, 6 steps): 72 s on 4 vCPUs (AMD EPYC 9R45).", "r²SCAN single point, 6 runs: from 6 s (18 atoms, 96 k-points) to 69 s (72 atoms, 12 k-points, cell with vacuum) on 4 vCPUs, summing to 3.0 min.", "r²SCAN single point (54 atoms, 10 k-points, cell with vacuum): 22 s on 16 vCPUs (AMD EPYC).", "r²SCAN relaxation in a fixed cell, 4 runs (cell with vacuum): from 53 s (108 atoms, 6 k-points, 11 steps) to 70 s (90 atoms, 8 k-points, 8 steps) on 16 vCPUs (AMD EPYC), summing to 4.1 min.", "r²SCAN single point, 6 runs (cell with vacuum): from 12 s (54 atoms, 6 k-points) to 51 s (90 atoms, 10 k-points) on 16 vCPUs (AMD EPYC), summing to 3.7 min.", "r²SCAN single point, 3 runs (cell with vacuum): from 35 s to 38 s (both of those: 54 atoms, 6 k-points) on 4 vCPUs (AMD EPYC), summing to 1.8 min.", "r²SCAN single point with band energies, 4 runs (cell with vacuum): from 55 s (90 atoms, 15 k-points, bands at 18 k-points) to 89 s (90 atoms, 10 k-points, bands at 18 k-points) on 16 vCPUs (AMD EPYC), summing to 4.8 min.", "r²SCAN single point with band energies (18 atoms, 75 k-points, bands at 1 k-point): 7 s on 4 vCPUs (AMD EPYC).", "HSE06 single point with band energies (18 atoms, 75 k-points, bands at 2 k-points): 17 s on 16 vCPUs (AMD EPYC).", "HSE06 single point, 4 runs (cell with vacuum): from 45 s to 98 s (both of those: 54 atoms, 6 k-points) on 16 vCPUs (AMD EPYC), summing to 5.2 min.", "Together these used 9.0 vCPU-hours and 5 s of an H100.", "These runs were for 4 cuts of its faces together."]}}